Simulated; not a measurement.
{"formula": "TiV2O4", "space_group": "Fd-3m", "property": "magnetic ground state among collinear orders", "method": {"name": "r²SCAN+U (U = 1.4 eV on Ti and 1 eV on V)", "program": "dft", "known_error": "On oxides and halides with a U in our tests, it told rightly whether a magnet has a net moment or is an antiferromagnet in 158 of 184, missed measured ordered moments by 0.3 μB on average, and gave an order to 10 of 11 that really have none."}, "notes": ["The moments are spins alone, and a site's is that within a sphere whose radius is about 0.4 of its atom's shortest bond.", "In our tests on oxides, the gap in r²SCAN with a U missed measured ones by 0.5 eV on average, and was about as often too wide as too narrow."], "caution": "Some of these results are doubtful; see the notes after them.", "values": {"magnetic_order": "antiferromagnetic", "kind_of_order_is_decided_in_this_method": true, "net_moment_μB_per_formula_unit": 0.0, "site_moments_μB": {"V": [2.13, -2.13]}, "list_of_orders": [{"order": "the ground state's order (spins opposed in 2/3 of the V–V pairs at 3.03 Å and 1/3 at 5.24 Å)", "energy_meV_per_magnetic_atom": -196}, {"order": "spins opposed in 2/3 of the V–V pairs at 3.03 Å and 2/3 at 5.24 Å", "energy_meV_per_magnetic_atom": -193}, {"order": "spins opposed in half of the V–V pairs at 3.03 Å and half at 5.24 Å", "energy_meV_per_magnetic_atom": -146}, {"order": "spins opposed in 1/3 of the V–V pairs at 3.03 Å and 2/3 at 5.24 Å", "energy_meV_per_magnetic_atom": -101}, {"order": "parallel spins", "energy_meV_per_magnetic_atom": 0}]}, "structure": {"origin_choice": 2, "cell": {"a": 8.521}, "sites": [["Ti", "8a", 0.125, 0.125, 0.125], ["V", "16d", 0.5, 0.5, 0.5], ["O", "32e", 0.2502, 0.2502, 0.2502]], "relaxed_in": "r²SCAN+U (U = 1.4 eV on Ti and 1 eV on V)", "starting_structure": "a calculated one from the Open Quantum Materials Database"}, "ground_state": {"method": "r²SCAN+U", "program": "dft", "energy_above_hull_meV_per_atom": 0}, "notes_on_the_results": {"notes": ["By their coarse meshes of k-points, the list's energies can be several meV off.", "Spins are opposed in 2/3 of the V–V pairs at 3.01 Å. The spins form (210) layers 1.0 Å apart, two up and two down.", "This is the lowest state found from six collinear starts. The list's distances and energies, per V, are from rougher runs with fewer k-points, on the structure relaxed from parallel spins. With the two compared states relaxed and with the full k-points, this state lies 210 meV per V below parallel spins. The list leaves out the state without moments, which lies at +1690.", "In its magnetic order, a distortion strains the crystal by up to 0.4% and shifts atoms by up to 0.03 Å, which is averaged out in the structure that is given."]}}